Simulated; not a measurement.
{"formula": "Ni2Ir", "space_group": "Cmcm", "property": "magnetic moments under pressure", "method": {"name": "r²SCAN, from cells of slightly less and more volume with the shape and atoms relaxed, at 0 K", "program": "dft", "known_error": "In our tests of r²SCAN on three strongly magnetic metals, the net moment's fall with pressure was within 12% of the measured one in two of them, but three times too small in YFe₂, and in 29 crystals whose d ln m/d ln V was 1 or more, another meta-GGA found no magnetic order in half, and typically differed by a factor of two in the rest."}, "notes": ["The values leave out spin–orbit coupling.", "The remaining notes are on the crystal's structure and ground state.", "r²SCAN can give a metal moments that are too large, or that the real one lacks, and can choose the wrong order."], "caution": "Some of these results are doubtful; see the notes after them.", "structure": {"cell": {"a": 3.611, "b": 10.932, "c": 3.621}, "sites": [["Ni", "4c", 0, 0.0852, 0.25], ["Ni", "4c", 0, 0.7518, 0.25], ["Ir", "4c", 0, 0.4137, 0.25]], "relaxed_in": "r²SCAN", "starting_structure": "a calculated one from the Alexandria database"}, "values": {"log_moment_slope_with_log_volume": 5.51, "hydrostatic_bulk_modulus_GPa": 231}, "ground_state": {"method": "r²SCAN", "program": "dft", "energy_above_hull_meV_per_atom": 47, "magnetic_order": "ferromagnetic"}, "notes_on_the_results": {"notes": ["With 2% less and more volume (steps of 0.02 in ln V), and the shape and atoms relaxed, in the same magnetic order, the pressure changes by +4.84 and −4.38 GPa, which is a bulk modulus of 231 GPa. Each 1% of volume changes a by 0.57%, b by 0.20% and c by 0.23%.", "The integral of the spin density's size, which is 0.75 μB per atom, changes by −12.14% when squeezed and by +9.90% when stretched, so d ln m/d ln V is 5.51. The net moment changes by −0.236 and +0.188 μB per formula unit.", "Its elastic constants didn't settle whether the structure is mechanically stable, and these results are for it with its symmetry kept."]}, "run_times": {"this_property": ["r²SCAN relaxation in a fixed cell, 6 runs (6 atoms, 1,200 k-points, spin-polarised): from 21 s (3 steps) to 31 s (4 steps) on 16 vCPUs (AMD EPYC), summing to 2.6 min."]}}